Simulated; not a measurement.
{"formula": "Cs2CrO4", "space_group": "Pnma", "property": "relaxed structure and ground state", "method": {"name": "r²SCANh", "program": "dft", "in_general": "The crystal is relaxed with density functional theory in a plane-wave PAW code, using r²SCANh, a hybrid of r²SCAN with a tenth of exact exchange, with spin. DFT starts from a learned potential's guess (PET-MAD or PET-OMat) where that lies near the starting structure, and from the starting structure too where the guess goes far. A few collinear magnetic orders are tried wherever a moment survives, and the relaxation keeps the starting symmetry unless such an order lowers it. All this is at 0 K, for perfectly ordered crystals, without zero-point energy, spin–orbit coupling, a Hubbard U or long-range dispersion forces. Here r²SCAN relaxes each crystal first and searches its magnetic orders. r²SCANh then relaxes it again on a coarser k-mesh, and its energy is corrected to the usual mesh by the change that r²SCAN shows between the two. That leaves an error of about 2 meV per atom in an insulator, and up to 20 in a metal. Where both functionals give a crystal no moments and a gap of over 0.15 eV, and r²SCAN shows that the coarser mesh displaces its structure, that is corrected in the same way."}, "values": {"volume_Å3_per_atom": 21.21, "density_g_per_cm3": 4.27, "formation_energy_eV_per_atom": -2.07, "band_gap_eV": 4.42, "least_direct_gap_eV": 4.44, "magnetic_order": "none"}, "structure": {"cell": {"a": 8.44, "b": 6.285, "c": 11.197}, "sites": [["Cs", "4c", 0.0152, 0.25, 0.1952], ["Cs", "4c", 0.3313, 0.25, 0.9101], ["Cr", "4c", 0.2646, 0.25, 0.58], ["O", "4c", 0.208, 0.25, 0.44], ["O", "4c", 0.4574, 0.25, 0.5876], ["O", "8d", 0.1952, 0.037, 0.6453]], "relaxed_in": "r²SCANh", "starting_structure": "a measured one from the Crystallography Open Database", "before_relaxation": {"space_group": "Pnma", "cell": {"a": 8.363, "b": 6.226, "c": 11.135}, "sites": [["Cs", "4c", 0.019, 0.25, 0.2], ["Cs", "4c", 0.322, 0.25, 0.917], ["Cr", "4c", 0.242, 0.25, 0.583], ["O", "4c", 0.178, 0.25, 0.447], ["O", "4c", 0.433, 0.25, 0.583], ["O", "8d", 0.178, 0.039, 0.65]]}}, "measured": ["Measured at an unlisted temperature: a = 8.363 Å, b = 6.226 Å and c = 11.135 Å (Miller, Zeitschrift für Kristallographie, 1938; COD 1010443). Cells that old were often given in kX units, and so may be 0.2% too short. The relaxed volume is 2.4% larger. In the measured cell, the relaxed fractional coordinates put every atom within 0.27 Å of its measured place."], "notes_on_the_results": {"notes": ["Relaxed Cs₂CrO₄: space group Pnma, 28 atoms in the primitive cell, 21.21 Å³ per atom, 4.27 g/cm³", "Neighbours: Cs1 has 9 O at 3.00 to 3.37 Å. Cs2 has 11 O at 3.16 to 3.76 Å and 4 Cr (1 at 3.66, 1 at 3.74 and 2 at 3.76 Å) [2 more O at 4.45 Å]. Cr has 4 O (3 at 1.63 and 1 at 1.64 Å) [CrO₄ tetrahedron]. O1 has 1 Cr at 1.64 Å and 5 Cs (4 at 3.00 to 3.19 and 1 at 3.60 Å). O2 has 1 Cr at 1.63 Å and 5 Cs at 3.16 to 3.76 Å. O3 has 1 Cr at 1.63 Å and 5 Cs at 3.09 to 3.45 Å.", "DFT ends in this structure both from the starting structure and from a learned potential's guess. Those two relaxations were in r²SCAN, from whose result r²SCANh went on.", "Formation energy: −2.070 eV per atom, from bcc Cs (space group Im-3m), antiferromagnetic bcc Cr (space group Im-3m) and O₂ molecules.", "Magnetism: no moments. No lower state with moments came from a search in r²SCAN, or from a start with high spins in r²SCANh.", "r²SCAN had relaxed the crystal to 21.31 Å³ per atom.", "Band gap (r²SCANh): 4.42 eV, indirect, from a point near k = (0, 0.3, 0) to Γ. At their nearest, the two edges' k-points lie 0.30 Å⁻¹ apart. The least direct gap is 4.44 eV, at Γ. On this structure r²SCAN's gap is 3.57 eV, and its least direct gap is 3.58 eV. Here k is in the reciprocal axes of the conventional cell."]}, "run_times": {"this_calculation": ["The learned potential PET-OMat, first guess at the structure, which DFT may not use (28 atoms): 9 s on 4 vCPUs (AMD EPYC).", "r²SCAN single point, 3 runs (28 atoms): from 12 s (8 k-points) to 80 s (16 k-points, spin-polarised) on 4 vCPUs (AMD EPYC), summing to 2.8 min.", "r²SCAN single point, 2 runs (28 atoms, 72 k-points): 6 to 8 s each on 16 vCPUs (AMD EPYC).", "r²SCAN relaxation, 2 runs (28 atoms, 5 steps): 7 s (12 k-points) and 8 s (18 k-points) on 16 vCPUs (AMD EPYC).", "r²SCANh single point, 2 runs (28 atoms, 8 k-points): 17 s and 40 s (spin-polarised) on 16 vCPUs (AMD EPYC).", "PBEsol+U single point (28 atoms, 4 k-points, spin-polarised): 32 s on 4 vCPUs (AMD EPYC).", "r²SCANh single point (28 atoms, 8 k-points, spin-polarised): 2.6 min on 16 vCPUs (AMD EPYC).", "r²SCANh relaxation (28 atoms, 8 k-points, 5 steps): 34 s on 16 vCPUs (AMD EPYC).", "r²SCAN single point with band energies, 2 runs (28 atoms, 16 k-points): 9 s (bands at 26 k-points) and 13 s (bands at 55 k-points) on 16 vCPUs (AMD EPYC).", "r²SCANh single point with band energies (28 atoms, 12 k-points, bands at 4 k-points): 33 s on 16 vCPUs (AMD EPYC).", "Together these used 1.7 vCPU-hours."]}}